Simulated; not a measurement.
{"formula": "Y5Sn3", "space_group": "I4/mcm", "property": "relaxed structure and formation energy", "method": {"name": "r²SCAN", "program": "dft", "known_error": "On alloys and other crystals with few anions or none in our tests, it missed measured formation enthalpies by 0.05 eV per atom and volumes by 1.5% on average. Its competing phases and elements may have used any of our builds. Put on one zero, their energies agreed within 0.13 meV per atom in nine of ten, but about one magnetic run in fifty ended in another state."}, "notes": ["A learned potential took the relaxation's first steps, and DFT finished it. No distortion of lower symmetry was looked for, except any that an order of spins or orbitals brings, so the crystal may be unstable against one.", "The values with spin–orbit coupling rest on a further run, with no atom moved and the spins started along c. All the others leave it out.", "The hull is built from a list of measured and predicted phases of these elements, in the same method. Most of those were relaxed by a learned potential and then loosely by DFT, which in a few left the potential's cell as it was.", "In our tests the cohesive energies of 22 transition metals missed by 0.4 eV per atom on average, and a compound carries its elements' errors in proportion.", "The states at the Fermi level are averaged over about 0.1 eV.", "A label such as Y1 counts that element's sites, in the structure's order.", "The formation energy is relative to hcp Y (ferromagnetic in r²SCAN, unlike the real metal; the moments lower that metal by about 40 meV per Y atom) and grey Sn.", "r²SCAN puts grey tin, the reference for Sn, about 0.1 eV per atom too far below white tin, the metal (against the real difference in Mehl et al., arXiv:2010.07168). So a metal's formation energy can be about 0.1 eV too high for each Sn atom, as our fit to measured intermetallics also finds, with a wide scatter. That changes its energy above the hull only where elemental Sn is a competing phase.", "r²SCAN can give a metal moments that are too large, or that the real one lacks, and can choose the wrong order."], "values": {"formation_energy_eV_per_atom": -0.819, "energy_above_hull_meV_per_atom": 48, "cohesive_energy_eV_per_atom": 4.62, "band_gap_eV": 0.0, "states_at_fermi_level_per_eV_per_atom": 0.52, "unenhanced_sommerfeld_coefficient_mJ_per_K2_per_mol_of_atoms": 1.23, "density_g_per_cm3": 5.88, "volume_Å3_per_atom": 28.28, "magnetic_order": "ferromagnetic", "kind_of_order_is_decided_in_this_method": true, "net_moment_μB_per_formula_unit": 3.49, "formation_energy_with_spin_orbit_eV_per_atom": -0.82, "band_gap_with_spin_orbit_eV": 0.0, "states_at_fermi_level_with_spin_orbit_per_eV_per_atom": 0.52, "dimensions_of_bonding": 3, "is_polar": false, "nearest_neighbours_Å": {"Sn–Sn": 3.13, "Y–Y": 3.13, "Y–Sn": 3.15}, "neighbours": {"Y1": "10 Y (2 at 3.13 and 8 at 3.87 Å) and 4 Sn at 3.15 Å", "Y2": "6 Sn (3 at 3.19, 1 at 3.25 and 2 at 3.59 Å) and 9 Y at 3.45 to 3.93 Å", "Sn1": "2 Sn at 3.13 Å and 8 Y at 3.19 Å", "Sn2": "10 Y at 3.15 to 3.59 Å"}, "lowest_mixture_of_other_formulas": [{"formula": "Y2Sn", "space_group": "Pnma", "share_of_atoms": 0.562, "formation_energy_eV_per_atom": -0.7, "structure_is_from": "OQMD"}, {"formula": "Y4Sn3", "space_group": "I-43d", "share_of_atoms": 0.438, "formation_energy_eV_per_atom": -0.887, "structure_is_by_analogy": true}], "energy_above_that_mixture_meV_per_atom": -37}, "measured": ["Measured on Y5Sn3 (P63/mcm): formation enthalpy -582.4 kJ/mol (calorimetry).", "Measured on Y5Sn3 (P63/mcm): formation enthalpy -582.4 kJ/mol, or -0.7545 eV/atom (calorimetry).", "Measured on Y5Sn3 (P63/mcm): volume 28.03 Å³/atom (diffraction)."], "structure": {"cell": {"a": 12.03, "c": 6.253}, "sites": [["Y", "4b", 0, 0.5, 0.25], ["Y", "16k", 0.0803, 0.2169, 0], ["Sn", "4a", 0, 0, 0.25], ["Sn", "8h", 0.1609, 0.6609, 0]], "relaxed_in": "r²SCAN", "before_relaxation": {"source": "a guess, made by putting other elements into another crystal's structure, and relaxing or resizing it with learned potentials", "space_group": "I4/mcm", "cell": {"a": 12.031, "c": 6.203}, "sites": [["Y", "4b", 0, 0.5, 0.25], ["Y", "16k", 0.0791, 0.2195, 0], ["Sn", "4a", 0, 0, 0.25], ["Sn", "8h", 0.1637, 0.6637, 0]]}}, "notes_on_the_results": {"notes": ["The crystal lies 48 meV per atom above another structure of this formula, a measured one (COD 1527516) in space group P6_3/mcm. That structure has a formation energy of −0.866 eV per atom and 28.6 Å³ per atom, and is listed with 16 atoms in its primitive cell. On its own mesh of k-points, that structure's gap is zero in r²SCAN.", "The relaxed crystal is itself among the listed phases, one built by analogy with a form of Ce₅Sn₃."]}, "run_times": {"relaxation_and_ground_state": ["The learned potential PET-MAD, first guess at the structure, which DFT may not use (16 atoms): 16 s on 4 vCPUs (Intel Xeon).", "r²SCAN single point, 4 runs (16 atoms): from 23 s (81 k-points, light settings) to 59 s (81 k-points, spin-polarised, light settings) on 4 vCPUs (Intel Xeon), summing to 2.6 min.", "r²SCAN single point, 10 runs (spin-polarised): from 17 s (16 atoms, 96 k-points, light settings) to 83 s (32 atoms, 48 k-points, light settings) on 16 vCPUs (Intel Xeon), summing to 7.1 min.", "r²SCAN relaxation, 2 runs (spin-polarised): 41 s (32 atoms, 54 k-points, 4 steps) and 59 s (16 atoms, 81 k-points, 5 steps) on 16 vCPUs (Intel Xeon).", "r²SCAN single point, 2 runs (16 atoms, 81 k-points, spin-polarised, light settings): 68 s to 4.2 min each on 16 vCPUs (Intel Xeon).", "r²SCAN single point with band energies (16 atoms, 192 k-points, bands at 82 k-points, spin-polarised): 71 s on 16 vCPUs (Intel Xeon).", "r²SCAN single point with density of states (16 atoms, 45 k-points, 360-point k-mesh for the density of states, spin-polarised): 23 s on 16 vCPUs (Intel Xeon).", "r²SCAN+SOC single point with density of states (16 atoms, 45 k-points, 360-point k-mesh for the density of states): 66 s on 16 vCPUs (Intel Xeon).", "Together these used 4.7 vCPU-hours."]}}